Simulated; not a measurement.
{"material": "amorphous Y₀.₇Sm₀.₃O₁.₅ on GaAs", "family": "amorphous insulators on silicon, germanium and other cubic channels", "design": {"channel": "GaAs", "host": "Y", "guest": "Sm", "share": 0.3, "nitrogen": 0}, "what": "one periodic stack of amorphous Y₀.₇Sm₀.₃O₁.₅ and GaAs(001), with two interfaces", "formula": "Ga48Sm15Y35As40O87", "method": "A stack is periodic, with two abrupt interfaces on GaAs(001), and has no native oxide, interlayer, hydrogen or fixed charge. Both of the channel's faces end in Ga. The insulator has just enough extra anions to take the electrons of the faces' cut bonds. The insulator was melted and quenched between the faces by the learned potential PET-MAD, with every mass set to 25 u, under restraints that keep the channel whole, its back bonds free of anions, the anions apart and the film unpolarised. Then r²SCAN relaxed it for up to about eight steps at one k-point, with the channel's inner planes held, and lined up the two sides by the potentials at their atoms. The insulator's edges are medians over 6 cells of the glass alone, which PET-MAD quenched and r²SCAN relaxed. They are from PBE0 with 1/ε∞ of exact exchange, in one snapshot of PET-MAD's zero-point and 300 K vibrations. The channel's edges are HSE06's at r²SCAN's lattice, with the valence edge raised as spin–orbit coupling raises r²SCAN's. The code is our DFT code, but for the channel's lattice and spin–orbit shift and the glass's ε∞, which are VASP's.", "check_against_measurements": {"summary": "This method failed its check, against internal photoemission from one group on 12 channels and photoemission from seven groups on silicon. Between channels, a change in the insulator's conduction edge over the channel's valence edge was 0.68 eV off (root mean square), where 0.5 was allowed and predicting no change gives 0.70. A change of insulator was 0.69 eV off for electrons, against 0.64, and 0.87 for holes, against 0.92. Without silica, both were about twice as far off as predicting no change. Against internal photoemission, the conduction edges of insulators other than silica lay 0.5 eV too low on silicon, on average, and 0.5 eV too high on germanium. Barriers for holes were 0.7 eV too high on average, and Al₂O₃'s and HfO₂'s on silicon 0.9 to 2.3 eV too high. Nine of the alloy channels weren't compared, SiGe among them. The channel's gap, which the barrier for electrons subtracts, is unchecked, as are the density, the permittivity and the bonds.", "properties": {}}, "known_limit": "Where our DFT code holds a lanthanide's 4f shell in the core, it uses pslibrary's PAW files with an added f projector. That projector was set by agreement with VASP, so a repeat in VASP isn't wholly independent.", "caveats": ["The potential feels no long-range field, and it sets where the ions near the interface end up, and so the interface's dipole. Melting eight pairs again in r²SCAN moved their mean barriers by up to 0.7 eV, and the standard errors leave that out.", "A stack has a gap if r²SCAN gives it over 0.3 eV at its one k-point. The others are averaged in, and the mean is unsound if they are the majority.", "The learned potential treated Sm as Y. DFT has Sm with its 4f shell in the core, so the edges leave out any 4f levels.", "By our own rule, a cell is partly crystallised if its cations' strongest Bragg peak is over half a perfect crystal's. Glassy ones have 0.15 to 0.4 of it, and some lie between.", "The hybrid's gaps of these glasses can miss those of real films by about 2 eV either way. Silica's is 9.9 eV against a measured 8.9 (Afanas'ev and Stesmans, 2000)."], "this_stack": {"electron_barrier_ev": 1.498, "hole_barrier_ev": 2.847, "r2scan_gap_at_one_k_point_ev": 1.723}, "mean_of_all_stacks": {"electron_barrier_ev": 1.853, "hole_barrier_ev": 2.492, "percent_with_a_gap": 100.0}, "partly_crystallised": false, "strongest_bragg_peak_of_the_cations": 0.336, "mean_atom_of_the_channel_faces": {"bonds_to_insulator_anions": 2.0, "bonds_to_insulator_cations": 0.0, "bonds_along_the_face": 0.0, "share_with_under_four_bonds": 0.0}, "largest_force_left_ev_angstrom": 0.211, "quench_ps": 13.8, "structure_from_learned_potential": {"lattice_angstrom": [[11.336, 0.0, 0.0], [0.0, 11.336, 0.0], [0.0, 0.0, 32.529]], "sites_fractional": [["Ga", 0.0332, 0.9954, 0.4324], ["Ga", 0.1996, 0.2294, 0.446], ["Ga", 0.9789, 0.4862, 0.4329], ["Ga", 0.2902, 0.7777, 0.4341], ["Ga", 0.475, 0.0297, 0.4439], ["Ga", 0.7873, 0.2511, 0.4415], ["Ga", 0.5081, 0.5133, 0.4333], ["Ga", 0.7049, 0.7439, 0.4406], ["As", 0.1213, 0.3731, 0.3944], ["As", 0.3566, 0.1403, 0.396], ["As", 0.1422, 0.8683, 0.3893], ["As", 0.3807, 0.6282, 0.39], ["As", 0.6305, 0.3628, 0.398], ["As", 0.8865, 0.1179, 0.3929], ["As", 0.6148, 0.8951, 0.3976], ["As", 0.8654, 0.6372, 0.3962], ["Ga", 0.0004, 0.2494, 0.3484], ["Ga", 0.2556, 0.0061, 0.348], ["Ga", 0.9983, 0.7475, 0.3493], ["Ga", 0.2499, 0.4995, 0.3493], ["Ga", 0.4993, 0.2511, 0.3513], ["Ga", 0.7509, 0.9996, 0.3504], ["Ga", 0.5061, 0.7585, 0.3491], ["Ga", 0.7473, 0.4977, 0.3516], ["As", 0.125, 0.125, 0.3049], ["As", 0.375, 0.375, 0.3049], ["As", 0.125, 0.625, 0.3049], ["As", 0.375, 0.875, 0.3049], ["As", 0.625, 0.125, 0.3049], ["As", 0.875, 0.375, 0.3049], ["As", 0.625, 0.625, 0.3049], ["As", 0.875, 0.875, 0.3049], ["Ga", 0.0, 0.0, 0.2614], ["Ga", 0.25, 0.25, 0.2614], ["Ga", 0.0, 0.5, 0.2614], ["Ga", 0.25, 0.75, 0.2614], ["Ga", 0.5, 0.0, 0.2614], ["Ga", 0.75, 0.25, 0.2614], ["Ga", 0.5, 0.5, 0.2614], ["Ga", 0.75, 0.75, 0.2614], ["As", 0.125, 0.375, 0.2178], ["As", 0.375, 0.125, 0.2178], ["As", 0.125, 0.875, 0.2178], ["As", 0.375, 0.625, 0.2178], ["As", 0.625, 0.375, 0.2178], ["As", 0.875, 0.125, 0.2178], ["As", 0.625, 0.875, 0.2178], ["As", 0.875, 0.625, 0.2178], ["Ga", 0.0, 0.25, 0.1743], ["Ga", 0.25, 0.0, 0.1743], ["Ga", 0.0, 0.75, 0.1743], ["Ga", 0.25, 0.5, 0.1743], ["Ga", 0.5, 0.25, 0.1743], ["Ga", 0.75, 0.0, 0.1743], ["Ga", 0.5, 0.75, 0.1743], ["Ga", 0.75, 0.5, 0.1743], ["As", 0.125, 0.125, 0.1307], ["As", 0.375, 0.375, 0.1307], ["As", 0.125, 0.625, 0.1307], ["As", 0.375, 0.875, 0.1307], ["As", 0.625, 0.125, 0.1307], ["As", 0.875, 0.375, 0.1307], ["As", 0.625, 0.625, 0.1307], ["As", 0.875, 0.875, 0.1307], ["Ga", 0.9984, 0.9969, 0.0833], ["Ga", 0.2565, 0.2472, 0.0876], ["Ga", 0.9922, 0.5064, 0.0869], ["Ga", 0.2514, 0.7491, 0.0865], ["Ga", 0.4957, 0.0032, 0.0868], ["Ga", 0.7515, 0.252, 0.0868], ["Ga", 0.5034, 0.495, 0.0846], ["Ga", 0.7523, 0.7515, 0.0855], ["As", 0.1229, 0.3758, 0.0493], ["As", 0.3908, 0.1389, 0.0407], ["As", 0.1301, 0.8641, 0.0387], ["As", 0.3767, 0.6259, 0.0422], ["As", 0.6436, 0.3776, 0.0388], ["As", 0.8688, 0.1298, 0.0415], ["As", 0.6204, 0.8775, 0.0442], ["As", 0.8853, 0.6388, 0.0382], ["Ga", 0.0247, 0.2381, 0.005], ["Ga", 0.2506, 0.0144, 0.0054], ["Ga", 0.0347, 0.7251, 0.987], ["Ga", 0.2223, 0.5128, 0.0056], ["Ga", 0.5488, 0.2372, 0.991], ["Ga", 0.7289, 0.0121, 0.9993], ["Ga", 0.5245, 0.7381, 0.9989], ["Ga", 0.7545, 0.5304, 0.993], ["Y", 0.4171, 0.6009, 0.6023], ["Y", 0.4931, 0.5126, 0.8281], ["Y", 0.1468, 0.6091, 0.8029], ["O", 0.5678, 0.9882, 0.6471], ["Y", 0.6549, 0.9309, 0.7552], ["O", 0.4824, 0.5859, 0.6724], ["O", 0.6176, 0.3449, 0.5391], ["O", 0.7805, 0.1597, 0.4889], ["O", 0.0423, 0.5482, 0.4816], ["Y", 0.9417, 0.2039, 0.6105], ["O", 0.1134, 0.6028, 0.7335], ["O", 0.9718, 0.8972, 0.7394], ["O", 0.5771, 0.5407, 0.7593], ["O", 0.7177, 0.4643, 0.6691], ["O", 0.6242, 0.6099, 0.4559], ["O", 0.9389, 0.5903, 0.8116], ["O", 0.3187, 0.1487, 0.7808], ["O", 0.4616, 0.3298, 0.8254], ["O", 0.1139, 0.5867, 0.971], ["O", 0.2733, 0.6877, 0.5641], ["O", 0.3922, 0.8929, 0.459], ["Sm", 0.464, 0.5275, 0.9467], ["Y", 0.351, 0.2981, 0.6229], ["Y", 0.0992, 0.4362, 0.6198], ["O", 0.7539, 0.7858, 0.7867], ["Sm", 0.4188, 0.0167, 0.6003], ["O", 0.8016, 0.2625, 0.8419], ["Y", 0.9014, 0.6172, 0.593], ["O", 0.2921, 0.0035, 0.9493], ["O", 0.5262, 0.3326, 0.9443], ["Y", 0.6531, 0.127, 0.5371], ["Y", 0.9352, 0.8342, 0.8037], ["O", 0.3412, 0.5665, 0.7876], ["O", 0.0331, 0.0253, 0.5773], ["O", 0.9436, 0.188, 0.7776], ["O", 0.6154, 0.1001, 0.9698], ["O", 0.6194, 0.0781, 0.8034], ["O", 0.5913, 0.7883, 0.7108], ["O", 0.3508, 0.8418, 0.624], ["O", 0.8218, 0.4978, 0.9419], ["O", 0.2703, 0.486, 0.6434], ["O", 0.9672, 0.2787, 0.6753], ["O", 0.888, 0.4015, 0.5968], ["O", 0.7892, 0.9818, 0.554], ["O", 0.8413, 0.9866, 0.8326], ["Y", 0.6772, 0.1293, 0.663], ["Sm", 0.4115, 0.1602, 0.7198], ["O", 0.659, 0.5967, 0.8402], ["O", 0.6552, 0.9239, 0.8949], ["Sm", 0.1503, 0.1262, 0.9267], ["O", 0.8565, 0.1241, 0.9043], ["O", 0.6174, 0.5659, 0.5962], ["Sm", 0.2994, 0.3359, 0.7875], ["O", 0.88, 0.3763, 0.4597], ["Y", 0.6815, 0.3822, 0.6043], ["Y", 0.9017, 0.9151, 0.6095], ["Y", 0.1738, 0.8239, 0.8821], ["O", 0.9858, 0.7669, 0.5605], ["Sm", 0.9487, 0.0828, 0.7166], ["Y", 0.7609, 0.5932, 0.7758], ["O", 0.3787, 0.1886, 0.5688], ["Y", 0.1722, 0.4489, 0.9104], ["O", 0.9909, 0.5672, 0.6532], ["Sm", 0.2854, 0.5568, 0.7053], ["O", 0.0272, 0.2869, 0.9495], ["O", 0.355, 0.1187, 0.6582], ["O", 0.5939, 0.2369, 0.7235], ["O", 0.5377, 0.3068, 0.6439], ["Y", 0.6822, 0.0969, 0.8674], ["Y", 0.9432, 0.7229, 0.4975], ["Y", 0.4266, 0.0128, 0.8149], ["Y", 0.9302, 0.0557, 0.5149], ["O", 0.466, 0.9855, 0.7396], ["O", 0.0779, 0.5139, 0.561], ["Sm", 0.0022, 0.7308, 0.7001], ["O", 0.2686, 0.9648, 0.5552], ["O", 0.2995, 0.4431, 0.962], ["Y", 0.5519, 0.4183, 0.703], ["Sm", 0.6699, 0.7842, 0.8486], ["O", 0.1375, 0.6172, 0.8769], ["Sm", 0.6719, 0.6604, 0.665], ["O", 0.9739, 0.9037, 0.4747], ["O", 0.1175, 0.7974, 0.8202], ["O", 0.7542, 0.7791, 0.4937], ["O", 0.8273, 0.6439, 0.7123], ["O", 0.2322, 0.2672, 0.8916], ["Y", 0.9411, 0.4096, 0.5251], ["Y", 0.47, 0.7063, 0.7587], ["Y", 0.4606, 0.9397, 0.9204], ["O", 0.1541, 0.2564, 0.6062], ["Y", 0.8632, 0.3211, 0.9169], ["O", 0.8171, 0.406, 0.7589], ["O", 0.3979, 0.4886, 0.8866], ["Y", 0.2339, 0.5468, 0.5186], ["O", 0.1029, 0.1087, 0.4678], ["O", 0.5177, 0.7041, 0.5413], ["O", 0.0658, 0.998, 0.885], ["O", 0.1247, 0.1144, 0.9926], ["O", 0.8731, 0.057, 0.6534], ["O", 0.9924, 0.2286, 0.5408], ["Y", 0.1689, 0.8329, 0.5918], ["Sm", 0.4212, 0.2815, 0.8894], ["Y", 0.89, 0.4458, 0.695], ["O", 0.2421, 0.289, 0.4972], ["O", 0.6159, 0.6086, 0.9807], ["O", 0.4872, 0.1038, 0.8772], ["O", 0.3591, 0.367, 0.7231], ["O", 0.7356, 0.1926, 0.6012], ["O", 0.3467, 0.9004, 0.868], ["Sm", 0.3786, 0.8263, 0.5226], ["O", 0.9805, 0.4188, 0.8792], ["Sm", 0.4322, 0.3063, 0.5156], ["O", 0.8208, 0.5701, 0.5331], ["Y", 0.432, 0.8773, 0.6833], ["Y", 0.9405, 0.6153, 0.8924], ["Sm", 0.7323, 0.2204, 0.7731], ["Y", 0.9569, 0.1218, 0.8422], ["Y", 0.6189, 0.5458, 0.5216], ["O", 0.0125, 0.7749, 0.9327], ["O", 0.2531, 0.7139, 0.4839], ["O", 0.3316, 0.7427, 0.7172], ["O", 0.1339, 0.4093, 0.8055], ["Y", 0.9477, 0.391, 0.8112], ["O", 0.5385, 0.9568, 0.5504], ["O", 0.5241, 0.8372, 0.8044], ["O", 0.4421, 0.4786, 0.4842], ["Y", 0.6726, 0.8217, 0.5539], ["O", 0.8568, 0.7691, 0.8684], ["O", 0.4562, 0.7564, 0.9476], ["O", 0.7634, 0.0759, 0.7277], ["Sm", 0.8783, 0.9208, 0.9129], ["O", 0.513, 0.1353, 0.4855], ["O", 0.0437, 0.8244, 0.644], ["O", 0.7725, 0.7599, 0.6142], ["O", 0.3675, 0.4448, 0.5655], ["Y", 0.1816, 0.1515, 0.5488], ["O", 0.8249, 0.9135, 0.9729]]}, "structure_after_r2scan": {"lattice_angstrom": [[11.336, 0.0, 0.0], [0.0, 11.336, 0.0], [0.0, 0.0, 32.529]], "sites_fractional": [["Ga", 0.0351, 0.986, 0.4329], ["Ga", 0.1857, 0.2303, 0.4442], ["Ga", 0.9689, 0.4804, 0.4303], ["Ga", 0.282, 0.7643, 0.4321], ["Ga", 0.4662, 0.0154, 0.4413], ["Ga", 0.7791, 0.2405, 0.4393], ["Ga", 0.508, 0.5108, 0.4318], ["Ga", 0.7017, 0.7399, 0.4405], ["As", 0.1152, 0.372, 0.3921], ["As", 0.3517, 0.1394, 0.396], ["As", 0.1401, 0.8633, 0.3877], ["As", 0.3802, 0.6231, 0.3882], ["As", 0.6282, 0.3591, 0.3967], ["As", 0.8866, 0.11, 0.3929], ["As", 0.6118, 0.8905, 0.3969], ["As", 0.8591, 0.6353, 0.3952], ["Ga", 0.9964, 0.2446, 0.348], ["Ga", 0.2535, 0.0046, 0.3479], ["Ga", 0.995, 0.7454, 0.3491], ["Ga", 0.248, 0.4968, 0.3485], ["Ga", 0.4957, 0.2482, 0.351], ["Ga", 0.7488, 0.9969, 0.3502], ["Ga", 0.5046, 0.7566, 0.3486], ["Ga", 0.7447, 0.4952, 0.3509], ["As", 0.125, 0.125, 0.3049], ["As", 0.375, 0.375, 0.3049], ["As", 0.125, 0.625, 0.3049], ["As", 0.375, 0.875, 0.3049], ["As", 0.625, 0.125, 0.3049], ["As", 0.875, 0.375, 0.3049], ["As", 0.625, 0.625, 0.3049], ["As", 0.875, 0.875, 0.3049], ["Ga", 0.0, 0.0, 0.2614], ["Ga", 0.25, 0.25, 0.2614], ["Ga", 0.0, 0.5, 0.2614], ["Ga", 0.25, 0.75, 0.2614], ["Ga", 0.5, 0.0, 0.2614], ["Ga", 0.75, 0.25, 0.2614], ["Ga", 0.5, 0.5, 0.2614], ["Ga", 0.75, 0.75, 0.2614], ["As", 0.125, 0.375, 0.2178], ["As", 0.375, 0.125, 0.2178], ["As", 0.125, 0.875, 0.2178], ["As", 0.375, 0.625, 0.2178], ["As", 0.625, 0.375, 0.2178], ["As", 0.875, 0.125, 0.2178], ["As", 0.625, 0.875, 0.2178], ["As", 0.875, 0.625, 0.2178], ["Ga", 0.0, 0.25, 0.1743], ["Ga", 0.25, 0.0, 0.1743], ["Ga", 0.0, 0.75, 0.1743], ["Ga", 0.25, 0.5, 0.1743], ["Ga", 0.5, 0.25, 0.1743], ["Ga", 0.75, 0.0, 0.1743], ["Ga", 0.5, 0.75, 0.1743], ["Ga", 0.75, 0.5, 0.1743], ["As", 0.125, 0.125, 0.1307], ["As", 0.375, 0.375, 0.1307], ["As", 0.125, 0.625, 0.1307], ["As", 0.375, 0.875, 0.1307], ["As", 0.625, 0.125, 0.1307], ["As", 0.875, 0.375, 0.1307], ["As", 0.625, 0.625, 0.1307], ["As", 0.875, 0.875, 0.1307], ["Ga", 0.0009, 0.9976, 0.0852], ["Ga", 0.2592, 0.2471, 0.0873], ["Ga", 0.9901, 0.5093, 0.0875], ["Ga", 0.2519, 0.7478, 0.0864], ["Ga", 0.4976, 0.0012, 0.0861], ["Ga", 0.7511, 0.2521, 0.0885], ["Ga", 0.4972, 0.4985, 0.0851], ["Ga", 0.7471, 0.756, 0.0853], ["As", 0.1251, 0.38, 0.0507], ["As", 0.3965, 0.1389, 0.0395], ["As", 0.1335, 0.8709, 0.0407], ["As", 0.3688, 0.6219, 0.0394], ["As", 0.6366, 0.3785, 0.043], ["As", 0.8756, 0.1336, 0.0448], ["As", 0.6185, 0.8803, 0.0401], ["As", 0.8788, 0.6428, 0.0405], ["Ga", 0.0311, 0.2408, 0.0078], ["Ga", 0.2529, 0.0185, 0.0045], ["Ga", 0.028, 0.7403, 0.9926], ["Ga", 0.204, 0.5128, 0.0015], ["Ga", 0.5572, 0.2391, 0.9926], ["Ga", 0.7447, 0.0205, 0.001], ["Ga", 0.5196, 0.7305, 0.9969], ["Ga", 0.7418, 0.5249, 0.0002], ["Y", 0.385, 0.5964, 0.6], ["Y", 0.4757, 0.4659, 0.8222], ["Y", 0.1204, 0.5741, 0.8041], ["O", 0.5197, 0.9887, 0.6612], ["Y", 0.6355, 0.8954, 0.7585], ["O", 0.4653, 0.5854, 0.6648], ["O", 0.6024, 0.3309, 0.5388], ["O", 0.7615, 0.1483, 0.4863], ["O", 0.0321, 0.5381, 0.479], ["Y", 0.9252, 0.1925, 0.6058], ["O", 0.0856, 0.5438, 0.7303], ["O", 0.95, 0.8522, 0.7455], ["O", 0.5404, 0.5227, 0.7561], ["O", 0.7032, 0.4386, 0.6711], ["O", 0.617, 0.6102, 0.4568], ["O", 0.9164, 0.5802, 0.8028], ["O", 0.2887, 0.1064, 0.7758], ["O", 0.4288, 0.2854, 0.8236], ["O", 0.0828, 0.5906, 0.9744], ["O", 0.2448, 0.6772, 0.5624], ["O", 0.3805, 0.8813, 0.4568], ["Sm", 0.4468, 0.5181, 0.9447], ["Y", 0.3198, 0.2946, 0.6169], ["Y", 0.065, 0.4268, 0.6191], ["O", 0.7313, 0.7592, 0.7941], ["Sm", 0.3915, 0.0083, 0.6031], ["O", 0.7865, 0.2258, 0.8386], ["Y", 0.8573, 0.5948, 0.5881], ["O", 0.2856, 0.0005, 0.9482], ["O", 0.5095, 0.3224, 0.9466], ["Y", 0.6356, 0.1164, 0.5361], ["Y", 0.9165, 0.7911, 0.81], ["O", 0.313, 0.538, 0.79], ["O", 0.0155, 0.0116, 0.5742], ["O", 0.9303, 0.1456, 0.771], ["O", 0.6678, 0.1378, 0.9688], ["O", 0.5992, 0.0522, 0.8009], ["O", 0.5762, 0.7503, 0.717], ["O", 0.3324, 0.8177, 0.6242], ["O", 0.8142, 0.4759, 0.9525], ["O", 0.2424, 0.4751, 0.6406], ["O", 0.9618, 0.299, 0.6634], ["O", 0.8628, 0.3841, 0.5885], ["O", 0.7717, 0.9748, 0.5542], ["O", 0.8255, 0.9615, 0.8359], ["Y", 0.671, 0.1, 0.6645], ["Sm", 0.3989, 0.121, 0.7132], ["O", 0.6422, 0.5496, 0.8363], ["O", 0.646, 0.9065, 0.8982], ["Sm", 0.11, 0.1006, 0.9255], ["O", 0.8966, 0.1172, 0.904], ["O", 0.6557, 0.5529, 0.592], ["Sm", 0.2596, 0.2916, 0.7877], ["O", 0.874, 0.365, 0.4555], ["Y", 0.6618, 0.3617, 0.6044], ["Y", 0.8872, 0.9016, 0.608], ["Y", 0.1578, 0.7946, 0.8795], ["O", 0.9608, 0.7548, 0.5627], ["Sm", 0.944, 0.0247, 0.7159], ["Y", 0.7275, 0.5769, 0.7718], ["O", 0.3528, 0.1768, 0.5647], ["Y", 0.1402, 0.4106, 0.9055], ["O", 0.9502, 0.5627, 0.6486], ["Sm", 0.2689, 0.5207, 0.7063], ["O", 0.0239, 0.2885, 0.9518], ["O", 0.309, 0.1244, 0.6539], ["O", 0.5881, 0.2109, 0.7166], ["O", 0.5016, 0.3107, 0.6408], ["Y", 0.6681, 0.0701, 0.8631], ["Y", 0.9349, 0.7103, 0.4974], ["Y", 0.4053, 0.9876, 0.8134], ["Y", 0.9068, 0.0376, 0.5121], ["O", 0.4376, 0.9341, 0.7429], ["O", 0.0543, 0.5019, 0.5585], ["Sm", 0.995, 0.7045, 0.7002], ["O", 0.2465, 0.9501, 0.5561], ["O", 0.2672, 0.4407, 0.9556], ["Y", 0.5336, 0.3924, 0.7008], ["Sm", 0.6487, 0.7388, 0.8574], ["O", 0.1128, 0.5898, 0.8786], ["Sm", 0.6638, 0.6401, 0.6635], ["O", 0.9751, 0.8916, 0.4742], ["O", 0.1063, 0.7599, 0.8175], ["O", 0.7489, 0.7849, 0.4928], ["O", 0.8122, 0.6264, 0.713], ["O", 0.2041, 0.2348, 0.887], ["Y", 0.9279, 0.3947, 0.5212], ["Y", 0.4309, 0.6903, 0.7662], ["Y", 0.4386, 0.9192, 0.9173], ["O", 0.1277, 0.253, 0.5978], ["Y", 0.8462, 0.296, 0.9279], ["O", 0.7927, 0.3856, 0.7607], ["O", 0.3974, 0.46, 0.8828], ["Y", 0.2101, 0.5302, 0.5164], ["O", 0.1048, 0.1009, 0.4671], ["O", 0.5023, 0.687, 0.5467], ["O", 0.0549, 0.9611, 0.8752], ["O", 0.1233, 0.114, 0.9939], ["O", 0.8624, 0.048, 0.652], ["O", 0.9684, 0.209, 0.536], ["Y", 0.1455, 0.8211, 0.592], ["Sm", 0.3998, 0.2533, 0.8926], ["Y", 0.8811, 0.4343, 0.6988], ["O", 0.2165, 0.3003, 0.4951], ["O", 0.6119, 0.6038, 0.9794], ["O", 0.4767, 0.077, 0.8759], ["O", 0.3456, 0.3345, 0.725], ["O", 0.7105, 0.1734, 0.6026], ["O", 0.3263, 0.8775, 0.8666], ["Sm", 0.3613, 0.8142, 0.5222], ["O", 0.9399, 0.4123, 0.8861], ["Sm", 0.4163, 0.2929, 0.5103], ["O", 0.8102, 0.5612, 0.5236], ["Y", 0.4199, 0.8218, 0.6839], ["Y", 0.9368, 0.5987, 0.915], ["Sm", 0.7265, 0.1888, 0.7691], ["Y", 0.9508, 0.0958, 0.8369], ["Y", 0.6078, 0.5311, 0.5212], ["O", 0.0154, 0.7792, 0.9361], ["O", 0.2405, 0.6968, 0.481], ["O", 0.2996, 0.7131, 0.7201], ["O", 0.0921, 0.3764, 0.8143], ["Y", 0.9032, 0.3911, 0.8198], ["O", 0.5245, 0.9473, 0.5536], ["O", 0.5064, 0.8097, 0.8111], ["O", 0.4412, 0.4711, 0.4816], ["Y", 0.6581, 0.8131, 0.5527], ["O", 0.844, 0.7275, 0.8766], ["O", 0.4498, 0.7399, 0.9442], ["O", 0.7479, 0.0277, 0.7255], ["Sm", 0.8677, 0.906, 0.9119], ["O", 0.4991, 0.1159, 0.4847], ["O", 0.0316, 0.8342, 0.6491], ["O", 0.7472, 0.7649, 0.6142], ["O", 0.353, 0.4395, 0.5627], ["Y", 0.1591, 0.1386, 0.5437], ["O", 0.8424, 0.9193, 0.9763]]}, "definitions": "The barrier for holes is the channel's valence edge less the insulator's, and that for electrons is the insulator's conduction edge less the channel's. By our own rule, the glass's valence edge passes over one filled level for every 20 anions, which in oxides usually puts it 0.2 to 0.7 eV under the highest, and with nitrogen can put it further. Its conduction edge passes over up to as many empty levels that are spread over fewer than ten atoms.", "run_times": ["r²SCAN and HSE06 on the channel's crystal in our DFT code (8 atoms): 46 s on 16 vCPUs (Intel Xeon).", "melt, quench and vibrations of the glass with PET-MAD, 6 runs (100 atoms): 1,070 to 2,047 s each on 4 vCPUs (AMD EPYC, Intel Xeon).", "r²SCAN relaxation of the glass in our DFT code, 6 runs (100 atoms): 304 to 587 s each on 16 vCPUs (AMD EPYC, Intel Xeon).", "levels of the glass in our DFT code, once with HSE06 and twice with dielectric-dependent PBE0, 6 runs (100 atoms): 270 to 549 s each on 16 vCPUs (AMD EPYC, Intel Xeon).", "melt and quench of the insulator on the channel with PET-MAD, 10 runs (225 atoms): 669 to 1,077 s each on 16 vCPUs (AMD EPYC, Intel Xeon).", "r²SCAN relaxation of the stack in our DFT code, 10 runs (225 atoms): 293 to 759 s each on 16 vCPUs (AMD EPYC, Intel Xeon)."]}